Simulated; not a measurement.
{"material": "amorphous La₀.₅Ti₀.₅O₁.₀₇N₀.₄₆ on monolayer MoS₂", "family": "amorphous insulators on monolayer channels", "design": {"channel": "MoS2", "host": "La", "guest": "Ti", "share": 0.5, "nitrogen": 0.3}, "what": "one periodic stack of amorphous La₀.₅Ti₀.₅O₁.₀₇N₀.₄₆ and monolayer MoS₂, with two interfaces", "formula": "La22Mo12Ti22H8N22O48S24", "method": "A stack is periodic, with one perfect trigonal prismatic sheet of 12 formula units between the two faces of a film of the insulator. The film was melted and quenched alone by the learned potential PET-MAD, with every mass set to 25 u, and four hydrogens on each face, which extra anions balance (two H₂O in an oxide). Restraints kept it within 21 Å, the anions apart, and each hydrogen on an anion near its face. That potential, with D3's dispersion, laid the sheet on the film and set the stack's height. Then r²SCAN+rVV10 relaxed its atoms for up to about eight steps at Γ, and r²SCAN at one other k-point lined up the sheet and the film's middle by the potentials at their atoms. The insulator's edges are medians over 6 cells of the glass alone, which PET-MAD quenched and r²SCAN relaxed. They are from PBE0 with 1/ε∞ of exact exchange, in one snapshot of PET-MAD's zero-point and 300 K vibrations. The sheet is cut from the 2H crystal, as r²SCAN+rVV10 relaxes that. Its edges are the free sheet's in HSE06, each moved as spin–orbit coupling moves r²SCAN's. The code is our DFT code, but for the crystal, the spin–orbit shifts and the glass's ε∞, which are VASP's.", "check_against_measurements": {"summary": "This method failed its check, against 20 barriers for holes by photoemission on MoS₂ and WS₂ of one or more layers. A change of insulator was 1.31 eV off (root mean square), where 0.5 was allowed and predicting no change gives 1.28. The values were 1.0 eV off, and the worst, one each of TiO₂ and ZnO, 2.5 eV. Three changes of channel on silica were 0.95 eV off, against 0.57. Six conduction edges by internal photoemission were from 0.4 eV too low to 1.4 eV too high. These figures are from before hydrogen was tethered to the anions in the melt. The channel's gap, which the barrier for electrons subtracts, is unchecked, as are the density, the permittivity and the bonds.", "properties": {}}, "caveats": ["The barriers rest on the dipoles of the film's faces, which the potential and the assumed amount of hydrogen set, and the standard errors leave that out. The potential feels no long-range field, and nothing keeps a film unpolarised. So a stack's barriers are for the film's middle, between faces whose own can differ by 2 eV. An insulator that is grown on a sheet may meet it quite differently, and its screening of the sheet's gap isn't included.", "A stack has a gap if r²SCAN gives it over 0.3 eV at its one k-point. The others are averaged in, and the mean is unsound if they are the majority.", "By our own rule, a cell is partly crystallised if its cations' strongest Bragg peak is over half a perfect crystal's. Glassy ones have 0.15 to 0.4 of it, and some lie between.", "The hybrid's gaps of these glasses can miss those of real films by about 2 eV either way. Silica's is 9.9 eV against a measured 8.9 (Afanas'ev and Stesmans, 2000).", "The quick quench leaves defects in some films, such as molecules of water, or silicon with under four anions."], "against_photoemission": "This very pair wasn't compared. In the check's TiO₂ on monolayer MoS₂, the barrier for holes is within 0.1 eV of one group's measured value. In the check's TiO₂ on multilayer MoS₂, the barrier for holes is 2.49 eV above one group's measured value. Those two groups' measurements conflict by about 2.5 eV, once the calculated change with thickness is allowed for. Nitrogen moves the valence edge, and this design may miss by another amount.", "this_stack": {"electron_barrier_ev": 1.979, "hole_barrier_ev": -0.249, "r2scan_gap_at_one_k_point_ev": 1.025}, "mean_of_all_stacks": {"electron_barrier_ev": 2.257, "hole_barrier_ev": -0.528, "percent_with_a_gap": 81.25}, "partly_crystallised": false, "strongest_bragg_peak_of_the_cations": 0.246, "closest_pair_across_without_hydrogen": {"atoms": "S–O", "angstrom": 2.86}, "hydrogens_on_no_anion": 0, "oxygens_with_two_or_more_hydrogens": 0, "quench_ps": 15.3, "structure_from_learned_potential": {"lattice_angstrom": [[11.0, 0.0, 0.0], [-5.5, 9.526, 0.0], [0.0, 0.0, 25.506]], "sites_fractional": [["Mo", 0.1573, 0.6409, 0.0527], ["S", 0.8211, 0.3081, 0.995], ["S", 0.8249, 0.3096, 0.1157], ["Mo", 0.3219, 0.9736, 0.0531], ["S", 0.9896, 0.6385, 0.9917], ["S", 0.9925, 0.6442, 0.114], ["Mo", 0.1571, 0.1424, 0.0523], ["S", 0.8246, 0.8097, 0.9904], ["S", 0.8256, 0.8056, 0.1105], ["Mo", 0.324, 0.4758, 0.0521], ["S", 0.9909, 0.1436, 0.9917], ["S", 0.9915, 0.1419, 0.1142], ["Mo", 0.4908, 0.8087, 0.0526], ["S", 0.1556, 0.474, 0.9919], ["S", 0.1592, 0.4764, 0.1138], ["Mo", 0.4893, 0.3101, 0.0539], ["S", 0.1586, 0.9762, 0.9908], ["S", 0.1534, 0.9731, 0.1122], ["Mo", 0.6559, 0.6416, 0.051], ["S", 0.325, 0.3088, 0.9914], ["S", 0.3222, 0.3106, 0.1136], ["Mo", 0.8248, 0.9764, 0.0523], ["S", 0.4896, 0.643, 0.9907], ["S", 0.4915, 0.6425, 0.113], ["Mo", 0.6582, 0.142, 0.0552], ["S", 0.3236, 0.8079, 0.9915], ["S", 0.3235, 0.8074, 0.1137], ["Mo", 0.8237, 0.4754, 0.0544], ["S", 0.4916, 0.1433, 0.9953], ["S", 0.4895, 0.1424, 0.1148], ["Mo", 0.9919, 0.8079, 0.0509], ["S", 0.6571, 0.4729, 0.9919], ["S", 0.6563, 0.4786, 0.1138], ["Mo", 0.9905, 0.3084, 0.0538], ["S", 0.6573, 0.9782, 0.9924], ["S", 0.657, 0.9734, 0.1144], ["Ti", 0.9777, 0.5847, 0.6718], ["N", 0.2854, 0.2966, 0.5621], ["O", 0.4055, 0.5843, 0.6754], ["N", 0.9298, 0.1008, 0.5785], ["O", 0.1546, 0.9805, 0.5426], ["La", 0.9633, 0.5902, 0.3911], ["La", 0.1974, 0.6998, 0.5077], ["La", 0.7509, 0.8368, 0.4084], ["N", 0.7248, 0.9959, 0.482], ["O", 0.5405, 0.3388, 0.4649], ["La", 0.721, 0.6257, 0.6566], ["O", 0.0614, 0.1138, 0.4844], ["Ti", 0.0435, 0.9267, 0.4803], ["O", 0.7444, 0.009, 0.3472], ["O", 0.12, 0.5487, 0.6452], ["La", 0.6072, 0.8708, 0.5687], ["O", 0.3236, 0.2339, 0.7392], ["Ti", 0.972, 0.0282, 0.8068], ["N", 0.7054, 0.2326, 0.3062], ["N", 0.8553, 0.2687, 0.8801], ["La", 0.3374, 0.3436, 0.6582], ["O", 0.0068, 0.9437, 0.4033], ["Ti", 0.6035, 0.0241, 0.7672], ["N", 0.3428, 0.6639, 0.3136], ["O", 0.0507, 0.8403, 0.2437], ["Ti", 0.5067, 0.0126, 0.6608], ["O", 0.5735, 0.0948, 0.4018], ["O", 0.3971, 0.8262, 0.6367], ["O", 0.6884, 0.2152, 0.7973], ["La", 0.5249, 0.6937, 0.7559], ["O", 0.8635, 0.8083, 0.4959], ["O", 0.1037, 0.8076, 0.4504], ["O", 0.6947, 0.3071, 0.5351], ["O", 0.6411, 0.9569, 0.2536], ["La", 0.431, 0.1297, 0.5442], ["Ti", 0.7984, 0.2072, 0.3599], ["La", 0.7943, 0.6577, 0.2465], ["O", 0.0085, 0.7577, 0.689], ["Ti", 0.3355, 0.6448, 0.3882], ["O", 0.3587, 0.9097, 0.247], ["O", 0.621, 0.9403, 0.7064], ["O", 0.182, 0.8572, 0.784], ["N", 0.1172, 0.2133, 0.8197], ["O", 0.6493, 0.0857, 0.6118], ["Ti", 0.1725, 0.9362, 0.3847], ["N", 0.2948, 0.0798, 0.4286], ["O", 0.1324, 0.1075, 0.644], ["N", 0.9197, 0.5649, 0.3003], ["O", 0.3863, 0.0679, 0.6296], ["O", 0.9327, 0.8763, 0.8448], ["O", 0.9141, 0.2468, 0.6915], ["O", 0.7975, 0.8158, 0.3152], ["Ti", 0.394, 0.5212, 0.3045], ["O", 0.4741, 0.322, 0.8312], ["La", 0.8662, 0.3059, 0.6079], ["La", 0.4958, 0.2943, 0.2705], ["O", 0.5125, 0.5548, 0.4804], ["N", 0.4729, 0.3152, 0.3654], ["O", 0.1789, 0.5941, 0.4307], ["N", 0.429, 0.9248, 0.5104], ["Ti", 0.8062, 0.9609, 0.2822], ["Ti", 0.4812, 0.1998, 0.4142], ["N", 0.9544, 0.3147, 0.5159], ["N", 0.9915, 0.2787, 0.344], ["N", 0.8072, 0.048, 0.79], ["La", 0.8796, 0.0304, 0.6785], ["N", 0.3899, 0.5052, 0.3817], ["Ti", 0.9103, 0.129, 0.5088], ["Ti", 0.0623, 0.2983, 0.2762], ["La", 0.4901, 0.9377, 0.3221], ["O", 0.4351, 0.0302, 0.8784], ["Ti", 0.5487, 0.9606, 0.4543], ["La", 0.9327, 0.7164, 0.7859], ["N", 0.2504, 0.3429, 0.292], ["N", 0.8585, 0.5351, 0.6167], ["O", 0.1987, 0.8044, 0.3512], ["O", 0.3485, 0.4893, 0.7873], ["Ti", 0.5353, 0.4733, 0.4133], ["Ti", 0.402, 0.4892, 0.5403], ["O", 0.2003, 0.0585, 0.3258], ["N", 0.4882, 0.0754, 0.7268], ["O", 0.8758, 0.4879, 0.7317], ["O", 0.5505, 0.5322, 0.2728], ["La", 0.216, 0.9885, 0.7084], ["Ti", 0.305, 0.3107, 0.8028], ["Ti", 0.3084, 0.6372, 0.6318], ["O", 0.8186, 0.3426, 0.4121], ["Ti", 0.8426, 0.3919, 0.2658], ["La", 0.1533, 0.6818, 0.2613], ["O", 0.6952, 0.633, 0.7485], ["Ti", 0.1183, 0.1218, 0.572], ["Ti", 0.8315, 0.3527, 0.4848], ["Ti", 0.1283, 0.0234, 0.2581], ["O", 0.9905, 0.0924, 0.2613], ["O", 0.7136, 0.4173, 0.2271], ["N", 0.2915, 0.1242, 0.2213], ["O", 0.5536, 0.3897, 0.669], ["O", 0.4861, 0.8598, 0.8024], ["N", 0.3395, 0.6144, 0.5615], ["O", 0.7831, 0.8587, 0.2168], ["La", 0.9425, 0.3244, 0.7873], ["La", 0.1921, 0.2393, 0.3803], ["La", 0.5899, 0.3281, 0.7486], ["O", 0.7213, 0.6, 0.4084], ["O", 0.9982, 0.9662, 0.7432], ["O", 0.5535, 0.5393, 0.5817], ["La", 0.5989, 0.2392, 0.8825], ["O", 0.9205, 0.5454, 0.4875], ["La", 0.7291, 0.5577, 0.5216], ["N", 0.0174, 0.4161, 0.2401], ["N", 0.4938, 0.8084, 0.4093], ["O", 0.7304, 0.8274, 0.6284], ["La", 0.2886, 0.826, 0.8497], ["O", 0.0265, 0.5803, 0.8389], ["H", 0.8018, 0.9103, 0.1851], ["H", 0.6086, 0.917, 0.2198], ["H", 0.2995, 0.1226, 0.1818], ["H", 0.3365, 0.9759, 0.2299], ["H", 0.7787, 0.0405, 0.8288], ["H", 0.8125, 0.1646, 0.8895], ["H", 0.989, 0.5409, 0.8729], ["H", 0.9348, 0.3121, 0.9067]]}, "structure_after_r2scan": {"lattice_angstrom": [[11.0, 0.0, 0.0], [-5.5, 9.526, 0.0], [0.0, 0.0, 25.506]], "sites_fractional": [["Mo", 0.104, 0.6034, 0.0509], ["S", 0.7695, 0.2705, 0.992], ["S", 0.7717, 0.2707, 0.1139], ["Mo", 0.2707, 0.938, 0.0505], ["S", 0.9358, 0.6012, 0.9898], ["S", 0.9384, 0.606, 0.1127], ["Mo", 0.1049, 0.105, 0.05], ["S", 0.7716, 0.7712, 0.9881], ["S", 0.771, 0.7676, 0.1099], ["Mo", 0.2715, 0.4382, 0.0502], ["S", 0.9376, 0.1052, 0.9892], ["S", 0.9382, 0.1036, 0.1117], ["Mo", 0.4381, 0.7712, 0.0504], ["S", 0.1046, 0.4374, 0.9899], ["S", 0.1057, 0.438, 0.1123], ["Mo", 0.4369, 0.2717, 0.0517], ["S", 0.1053, 0.9384, 0.9884], ["S", 0.1032, 0.9378, 0.111], ["Mo", 0.604, 0.6038, 0.0494], ["S", 0.2722, 0.2715, 0.989], ["S", 0.2693, 0.2722, 0.1119], ["Mo", 0.7712, 0.9369, 0.0502], ["S", 0.4377, 0.605, 0.9886], ["S", 0.4386, 0.6047, 0.1115], ["Mo", 0.6046, 0.1034, 0.0522], ["S", 0.2706, 0.7711, 0.9894], ["S", 0.271, 0.7708, 0.1119], ["Mo", 0.7701, 0.437, 0.0525], ["S", 0.4391, 0.1069, 0.9911], ["S", 0.438, 0.1037, 0.1123], ["Mo", 0.9385, 0.7709, 0.0494], ["S", 0.6043, 0.4354, 0.9896], ["S", 0.6027, 0.4391, 0.1125], ["Mo", 0.9381, 0.2714, 0.0514], ["S", 0.605, 0.9389, 0.9894], ["S", 0.6051, 0.9352, 0.1122], ["Ti", 0.9896, 0.5689, 0.6851], ["N", 0.2964, 0.3201, 0.5763], ["O", 0.41, 0.5996, 0.6685], ["N", 0.9512, 0.1017, 0.5771], ["O", 0.1723, 0.0057, 0.5399], ["La", 0.9733, 0.6028, 0.3914], ["La", 0.2373, 0.7357, 0.4995], ["La", 0.7669, 0.8572, 0.4075], ["N", 0.7431, 0.0085, 0.4818], ["O", 0.5522, 0.3429, 0.4635], ["La", 0.7412, 0.6279, 0.6533], ["O", 0.0724, 0.1331, 0.4696], ["Ti", 0.0639, 0.9505, 0.4775], ["O", 0.7435, 0.0204, 0.3466], ["O", 0.1237, 0.5426, 0.6447], ["La", 0.6465, 0.8772, 0.5703], ["O", 0.3353, 0.2143, 0.7445], ["Ti", 0.0062, 0.0362, 0.8162], ["N", 0.7169, 0.2519, 0.305], ["N", 0.8849, 0.3072, 0.8847], ["La", 0.3069, 0.3498, 0.6782], ["O", 0.011, 0.9483, 0.397], ["Ti", 0.6268, 0.0258, 0.7691], ["N", 0.3537, 0.6805, 0.3097], ["O", 0.0531, 0.8577, 0.2377], ["Ti", 0.5299, 0.0186, 0.6632], ["O", 0.585, 0.1097, 0.4006], ["O", 0.3903, 0.8381, 0.6462], ["O", 0.7118, 0.2166, 0.7975], ["La", 0.5431, 0.6913, 0.7461], ["O", 0.8817, 0.8296, 0.4931], ["O", 0.1126, 0.8224, 0.4463], ["O", 0.7195, 0.3366, 0.5372], ["O", 0.6441, 0.966, 0.2529], ["La", 0.4722, 0.1635, 0.5514], ["Ti", 0.805, 0.2201, 0.3593], ["La", 0.7995, 0.6749, 0.248], ["O", 0.0129, 0.7443, 0.6903], ["Ti", 0.3397, 0.6557, 0.385], ["O", 0.365, 0.9345, 0.2466], ["O", 0.6485, 0.9512, 0.7071], ["O", 0.2042, 0.8455, 0.782], ["N", 0.1535, 0.2217, 0.83], ["O", 0.6699, 0.0906, 0.6124], ["Ti", 0.1774, 0.9464, 0.3806], ["N", 0.2944, 0.0915, 0.4243], ["O", 0.1438, 0.1012, 0.6504], ["N", 0.9258, 0.5834, 0.2989], ["O", 0.4234, 0.0955, 0.6353], ["O", 0.9593, 0.8847, 0.8549], ["O", 0.9707, 0.2571, 0.6976], ["O", 0.8059, 0.8358, 0.3136], ["Ti", 0.3983, 0.5335, 0.3006], ["O", 0.5136, 0.3376, 0.828], ["La", 0.8983, 0.3053, 0.6112], ["La", 0.4996, 0.306, 0.2683], ["O", 0.4699, 0.5152, 0.4788], ["N", 0.4802, 0.325, 0.3637], ["O", 0.1792, 0.599, 0.4244], ["N", 0.4514, 0.9611, 0.5092], ["Ti", 0.8132, 0.9821, 0.2818], ["Ti", 0.4857, 0.2078, 0.4137], ["N", 0.9718, 0.3235, 0.5177], ["N", 0.9937, 0.2744, 0.3411], ["N", 0.843, 0.0554, 0.7947], ["La", 0.9026, 0.0223, 0.6898], ["N", 0.3941, 0.5168, 0.3768], ["Ti", 0.9319, 0.1398, 0.5071], ["Ti", 0.0679, 0.3086, 0.2734], ["La", 0.4933, 0.9483, 0.3218], ["O", 0.4641, 0.0289, 0.8822], ["Ti", 0.5691, 0.9817, 0.455], ["La", 0.9557, 0.7265, 0.7911], ["N", 0.255, 0.3544, 0.2871], ["N", 0.8403, 0.4792, 0.644], ["O", 0.2105, 0.8154, 0.348], ["O", 0.3567, 0.4686, 0.7713], ["Ti", 0.5271, 0.4784, 0.4114], ["Ti", 0.4115, 0.5045, 0.5472], ["O", 0.2045, 0.0699, 0.3211], ["N", 0.5089, 0.0737, 0.731], ["O", 0.9175, 0.4964, 0.7522], ["O", 0.5561, 0.5434, 0.2699], ["La", 0.2368, 0.9799, 0.7075], ["Ti", 0.334, 0.3093, 0.8038], ["Ti", 0.3115, 0.6538, 0.6293], ["O", 0.8383, 0.3557, 0.4141], ["Ti", 0.8487, 0.4099, 0.2638], ["La", 0.1615, 0.7007, 0.2611], ["O", 0.7369, 0.6734, 0.7461], ["Ti", 0.1393, 0.1324, 0.5805], ["Ti", 0.8563, 0.3736, 0.4877], ["Ti", 0.1327, 0.0394, 0.2544], ["O", 0.9957, 0.1068, 0.2536], ["O", 0.7218, 0.4356, 0.2238], ["N", 0.2944, 0.1409, 0.2152], ["O", 0.5387, 0.4319, 0.6818], ["O", 0.5168, 0.8527, 0.8017], ["N", 0.3598, 0.6452, 0.5595], ["O", 0.7885, 0.8784, 0.2129], ["La", 0.9693, 0.3242, 0.7898], ["La", 0.1947, 0.2457, 0.3804], ["La", 0.6134, 0.3278, 0.741], ["O", 0.7152, 0.6134, 0.4128], ["O", 0.0347, 0.9706, 0.7533], ["O", 0.5961, 0.5934, 0.572], ["La", 0.622, 0.2424, 0.8795], ["O", 0.9421, 0.5664, 0.4893], ["La", 0.7335, 0.572, 0.5076], ["N", 0.0243, 0.4333, 0.2391], ["N", 0.4882, 0.8167, 0.4141], ["O", 0.7539, 0.8391, 0.6352], ["La", 0.3154, 0.8222, 0.8479], ["O", 0.0755, 0.6214, 0.8551], ["H", 0.8644, 0.9434, 0.1905], ["H", 0.6309, 0.9246, 0.2186], ["H", 0.3009, 0.1036, 0.1795], ["H", 0.3429, 0.0032, 0.232], ["H", 0.7809, 0.993, 0.825], ["H", 0.8872, 0.2167, 0.8914], ["H", 0.0281, 0.5658, 0.8856], ["H", 0.9653, 0.3813, 0.9067]]}, "definitions": "The barrier for holes is the channel's valence edge less the insulator's, and that for electrons is the insulator's conduction edge less the channel's. By our own rule, the glass's valence edge passes over one filled level for every 20 anions, which in oxides usually puts it 0.2 to 0.7 eV under the highest, and with nitrogen can put it further. Its conduction edge passes over up to as many empty levels that are spread over fewer than ten atoms.", "run_times": ["r²SCAN and HSE06 on the channel in our DFT code, 2 runs (3 to 12 atoms): 8 to 30 s each on 16 vCPUs (AMD EPYC, Intel Xeon).", "melt, quench and vibrations of the glass with PET-MAD, 6 runs (101 atoms): 1,423 to 3,233 s each on 4 vCPUs (AMD EPYC).", "r²SCAN relaxation of the glass in our DFT code, 6 runs (101 atoms): 284 to 689 s each on 16 vCPUs (AMD EPYC, Intel Xeon).", "levels of the glass in our DFT code, once with HSE06 and twice with dielectric-dependent PBE0, 6 runs (101 atoms): 313 to 1,144 s each on 16 vCPUs (AMD EPYC, Intel Xeon).", "melt and quench of the film with PET-MAD, 16 runs (122 atoms): 1,397 to 2,246 s each on 4 vCPUs (AMD EPYC).", "relaxation of the sheet on the film with PET-MAD and D3, 16 runs (158 atoms): 361 to 714 s each on 4 vCPUs (AMD EPYC).", "r²SCAN+rVV10 relaxation of the stack in our DFT code, 16 runs (158 atoms): 100 to 171 s each on 16 vCPUs (AMD EPYC, Intel Xeon)."]}